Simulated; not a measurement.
{"formula": "CoPd6Au", "space_group": "P4/mmm", "property": "magnetocrystalline anisotropy and orbital moments", "method": {"name": "r²SCAN with spin–orbit coupling, in the projected form, by second variation, summed by tetrahedra", "program": "dft", "known_error": "On 20 ferromagnetic metals in our tests, given their measured structures and orders, it had the measured easy direction for 16 and the anisotropy constant within a factor of two for 10, but another order can reverse its sign. r²SCAN has no unique form for spins that can tilt. On 60 random magnets with small cells, in the DFT code but with smearing, older PAW data and coarser k-meshes, the spin–orbit part in its multicollinear form, which we trust less, differed from the projected form's by a median of 21%, and had the other sign for 6. In the projected form, second variation came within 10% of self-consistent runs for 56 of the 58 of those that had both."}, "notes": ["These values belong to the calculated collinear order, which may well not be the real one, and another order would have others.", "The anisotropy field is 2K/M, the magnetic hardness is √(K/μ₀M²), and the bound on the energy product is for a coercivity as large as that field.", "With so heavy an element, second variation can be a third off a self-consistent result.", "The anisotropy is for 0 K, and includes the dipolar energy. We haven't tested the orbital moments against measurements.", "An element's sites are numbered as they come in the structure.", "The remaining notes are on the crystal's structure and ground state.", "r²SCAN puts the magnetic metals Cr, Fe and Co too low in energy beside many of their compounds, so one that has been made can seem unstable, most of all where that element is among its competing phases.", "r²SCAN can give a metal moments that are too large, or that the real one lacks, and can choose the wrong order."], "caution": "The crystal's structure or ground state is in some doubt; see the notes after the results.", "structure": {"cell": {"a": 3.899, "c": 7.853}, "sites": [["Co", "1a", 0, 0, 0], ["Pd", "1c", 0.5, 0.5, 0], ["Pd", "1d", 0.5, 0.5, 0.5], ["Pd", "4i", 0, 0.5, 0.2386], ["Au", "1b", 0, 0, 0.5]], "relaxed_in": "r²SCAN", "starting_structure": "a calculated one from the Alexandria database"}, "values": {"anisotropy_constant_MJ_per_m3": 1.47, "anisotropy_energy_meV_per_magnetic_atom": 1.1, "easy_axis": "c", "direction_is_clear_of_the_k_point_error": true, "anisotropy_field_T": 9.6, "magnetic_hardness_parameter": 3.53, "bound_on_the_energy_product_kJ_per_m3": 29, "spin_magnetisation_T": 0.38, "orbital_moments_μB": {"spins along c": {"Co": 0.097, "Pd1": 0.045, "Pd2": 0.022, "Pd3": 0.032, "Au": 0.018}, "spins along a": {"Co": 0.088, "Pd1": 0.041, "Pd2": 0.031, "Pd3": 0.027, "Au": 0.007}}}, "ground_state": {"method": "r²SCAN", "program": "dft", "energy_above_hull_meV_per_atom": 15, "magnetic_order": "ferromagnetic", "kind_of_order_is_decided_in_this_method": false}, "notes_on_the_results": {"notes": ["Spin–orbit coupling is added to the collinear state by second variation. In r²SCAN the spin moments within atomic spheres are Co 2.34, Pd1 0.37, Pd2 0.23, Pd3 0.29 μB. The magnetic atoms are taken to be those of Co.", "The easy axis is c. Spins at right angles to it, along a, cost 1.09 meV per magnetic atom more, so K = 1.47 MJ/m³, to within about 0.14 from the k-points and how they are summed.", "In meV per magnetic atom, the energy along a less that along c is made of +0.91 from spin–orbit coupling in second variation with smearing, +0.20 from removing the smearing and −0.02 from the dipolar fields between the atoms (without a sample's shape). Half the change in each element's spin–orbit energy is Co +0.07, Pd +0.59, Au +0.15. That splits what two elements cause together equally between them, and would add up to the first part if second order were exact.", "Orbital moments are means over a site's atoms, projected on orthogonalised (Löwdin) atomic orbitals, in second variation, and positive where parallel to the atom's spin.", "The dipolar part is summed over the spin density of the run without spin–orbit coupling. It leaves out each atom's field on itself, taking an atom to be all the points that lie nearest to it.", "In its projected form, r²SCAN sees the spin density only along the direction that is being tested, so a tilt of the spins away from that direction has no exchange field.", "The finest k-mesh has 11,664 points. The directions' energies are summed on it by tetrahedra, which have no smearing but converge more slowly with the k-mesh. The density, the spin and orbital moments and the elements' shares have a Gaussian smearing of 0.1 eV. The PAW data and the cutoff, of 561 eV, are the defaults of the DFT code.", "The remaining notes are on the crystal's structure and ground state.", "The magnetic order is undecided, since the lowest states are too close to rank with confidence."]}, "run_times": {"this_property": ["r²SCAN single point (8 atoms, 432 k-points, spin-polarised): 58 s on 4 vCPUs (Intel Xeon).", "NumPy and SciPy, dipolar sum over the spin density: 6 s on 4 vCPUs (Intel Xeon).", "r²SCAN single point with force-theorem magnetic anisotropy, continued from the converged state, 2 runs (8 atoms, 432 k-points, spin-polarised): 9.2 min (3,456-point k-mesh for the non-self-consistent bands) and 19 min (11,664-point k-mesh for the non-self-consistent bands) on 4 vCPUs (Intel Xeon).", "Together these used 1.9 vCPU-hours."]}}